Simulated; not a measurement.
{"formula": "Li2CrCl4", "space_group": "C2/m", "property": "phonon spectrum", "method": {"name": "harmonic phonons by finite displacements in r²SCAN+U", "program": "The DFT code for the forces and phonopy 4.13 for the interpolation, with our own scripts for the force constants and sums", "known_error": "In our tests of r²SCAN on magnetic insulators, mostly with a U, the highest optical frequency at Γ, without any longitudinal shift, was typically 1% from the measured one and at worst 35% (17 crystals), and the entropy, which lacks the spins' part, up to 22% too low (4)."}, "notes": ["The force constants are from frozen waves at 6 distinct wavevectors, on a superlattice that is at least 7 Å across.", "The LO–TO splitting is from Born charges and ε∞ found by perturbation theory with PBEsol+U, on the crystal as relaxed in PBEsol+U, with a U of 2.8 eV on Cr, so the longitudinal modes and the highest frequency are less sure than the rest.", "The optical frequencies at Γ are without the shift of the longitudinal modes.", "On a superlattice under 10 Å across the displacements may be off by 5% or more, since it has few of the long waves on which they rest.", "The sums over the modes are given whether or not the crystal survives to each temperature, and leave out anharmonicity, thermal expansion and the spins' part.", "An instability between the calculated wavevectors could be missed, as could a weak one to a uniform strain.", "The Debye temperature is that of a Debye spectrum with the same mean frequency, and can lie far from the usual one, which rests on the sound waves.", "The dispersion's lines are in the reciprocal axes of the conventional cell, and run from Γ up to the wave that doubles the primitive cell. A point with * is interpolated, which is least sure for the lowest branches, and can make a real mode imaginary. At ζ = 0 the longitudinal modes have their shift for that direction. On a superlattice under 10 Å across, a low mode with * can be off by half or more, as one was in our test of HfVGe.", "Wavevectors q are in the reciprocal axes of the conventional cell. After ≡ comes the shortest equivalent one.", "The remaining notes are on the crystal's structure and ground state.", "In our tests on five chlorides and bromides, the gap in r²SCAN with a U was up to 1.5 eV too narrow.", "r²SCAN+U can choose the wrong magnetic order, or give one to a crystal that really has none."], "structure": {"cell": {"a": 7.393, "b": 10.086, "c": 3.727, "beta": 93.33}, "sites": [["Li", "4e", 0.25, 0.25, 0], ["Cr", "2c", 0, 0, 0.5], ["Cl", "4h", 0, 0.2396, 0.5], ["Cl", "4i", 0.2427, 0, 0.9558]], "relaxed_in": "r²SCAN+U (U = 1 eV on Cr)", "starting_structure": "a calculated one from the Materials Project"}, "values": {"has_imaginary_modes": false, "highest_frequency_cm-1": 361, "optical_frequencies_at_gamma_cm-1": [52, 97, 109, 111, 124, 133, 140, 148, 174, 194, 207, 215, 234, 253, 262, 267, 336, 354], "highest_longitudinal_frequency_at_gamma_cm-1": 361, "frequencies_at_zone_boundary_cm-1": {"q = (1/2, 1/2, 0)": [42, 50, 86, 88, 96, 118, 120, 123, 138, 138, 160, 180, 182, 192, 240, 245, 251, 259, 314, 343, 355], "q = (1, 0, 0) ≡ (0, 1, 0)": [54, 62, 68, 76, 91, 96, 119, 122, 143, 150, 158, 187, 189, 191, 203, 241, 245, 304, 308, 313, 356], "q = (0, 0, 1/2)": [81, 102, 107, 114, 115, 117, 129, 150, 160, 160, 175, 183, 189, 192, 214, 243, 250, 267, 297, 316, 328], "q = (1/2, 1/2, 1/2)": [83, 90, 107, 109, 110, 121, 127, 143, 163, 166, 171, 186, 190, 195, 239, 243, 258, 259, 278, 315, 320], "q = (1, 0, 1/2)": [85, 86, 98, 100, 107, 108, 124, 126, 138, 158, 179, 182, 194, 207, 228, 232, 255, 264, 269, 340, 352]}, "dispersion_cm-1": {"(ζ, 0, 0)": {"ζ = 0": [0, 0, 0, 97, 104, 109, 118, 124, 133, 148, 151, 174, 194, 207, 234, 237, 253, 267, 321, 343, 354], "ζ = 1/4*": [22, 31, 42, 96, 107, 108, 122, 127, 136, 143, 152, 174, 194, 201, 234, 242, 251, 267, 326, 343, 348], "ζ = 1/2*": [42, 58, 68, 90, 101, 113, 126, 126, 134, 145, 158, 175, 185, 195, 230, 243, 259, 263, 332, 337, 341], "ζ = 3/4*": [56, 75, 76, 80, 93, 96, 116, 125, 141, 149, 166, 174, 183, 194, 216, 241, 252, 280, 317, 328, 350], "ζ = 1": [54, 62, 68, 76, 91, 96, 119, 122, 143, 150, 158, 187, 189, 191, 203, 241, 245, 304, 308, 313, 356]}, "(0, ζ, 0)": {"ζ = 0": [0, 0, 0, 52, 97, 109, 111, 124, 133, 140, 148, 175, 194, 207, 215, 251, 253, 262, 336, 353, 361], "ζ = 1/4*": [21, 22, 37, 53, 95, 103, 116, 123, 136, 141, 148, 171, 202, 203, 214, 251, 254, 260, 332, 352, 359], "ζ = 1/2*": [40, 42, 55, 69, 89, 98, 119, 122, 139, 149, 150, 170, 193, 209, 212, 248, 255, 263, 322, 344, 357], "ζ = 3/4*": [53, 56, 60, 82, 89, 93, 119, 122, 141, 150, 159, 177, 184, 203, 208, 243, 249, 284, 312, 330, 356], "ζ = 1": [54, 62, 68, 76, 91, 96, 119, 122, 143, 150, 158, 187, 189, 191, 203, 241, 245, 304, 308, 313, 356]}, "(0, 0, ζ)": {"ζ = 0": [0, 0, 0, 95, 97, 109, 119, 124, 139, 148, 161, 174, 194, 207, 234, 237, 253, 267, 316, 347, 354], "ζ = 1/8*": [22, 32, 48, 100, 103, 112, 120, 131, 144, 149, 161, 175, 195, 205, 234, 242, 253, 264, 315, 343, 343], "ζ = 1/4*": [47, 62, 85, 111, 113, 120, 123, 144, 147, 155, 164, 179, 196, 198, 229, 244, 257, 261, 312, 320, 337], "ζ = 3/8*": [70, 87, 107, 113, 118, 121, 126, 151, 153, 155, 179, 181, 187, 196, 219, 243, 251, 268, 303, 312, 331], "ζ = 1/2": [81, 102, 107, 114, 115, 117, 129, 150, 160, 160, 175, 183, 189, 192, 214, 243, 250, 267, 297, 316, 328]}}, "density_of_states": {"bin_width_cm-1": 20, "percent_of_modes": [0, 1, 3, 6, 8, 11, 9, 9, 9, 10, 3, 4, 10, 5, 2, 4, 5, 3, 0]}, "mean_frequency_cm-1": 181, "mean_frequency_by_element_cm-1": {"Li": 217, "Cr": 182, "Cl": 162}, "debye_temperature_of_the_mean_frequency_K": 346, "widest_gap_cm-1": 0, "zero_point_energy_meV_per_atom": 33.6, "vibrational_free_energy_meV_per_atom": {"50 K": 33, "100 K": 30, "200 K": 12, "298 K": -17, "600 K": -146, "1000 K": -378}, "vibrational_entropy_J_per_K_mol_atoms": {"50 K": 3.1, "100 K": 10.5, "200 K": 23.3, "298 K": 32.2, "600 K": 48.9, "1000 K": 61.5}, "isochoric_heat_capacity_J_per_K_mol_atoms": {"50 K": 6.6, "100 K": 14.9, "200 K": 21.3, "298 K": 23.2, "600 K": 24.5, "1000 K": 24.8}, "isochoric_specific_heat_at_298_K_J_per_g_K": 0.781, "mean_on_site_force_constant_N_per_m": {"Li": 22, "Cr": 136, "Cl": 65}, "rms_displacement_along_one_axis_at_298_K_Å": {"Li": 0.202, "Cr": 0.123, "Cl": 0.131}, "rms_displacement_along_one_axis_at_0_K_Å": {"Li": 0.115, "Cr": 0.052, "Cl": 0.061}, "rms_displacement_by_axis_at_298_K_Å": {"Li": {"a": 0.224, "b": 0.166, "c": 0.217}, "Cr": {"a": 0.135, "b": 0.109, "c": 0.125}, "Cl": {"a": 0.137, "b": 0.119, "c": 0.137}}}, "ground_state": {"method": "r²SCAN+U", "program": "dft", "energy_above_hull_meV_per_atom": 7, "magnetic_order": "antiferromagnetic"}, "notes_on_the_results": {"notes": ["The zone's boundary is listed only where a wave doubles the cell. The softest mode there has 65% of its kinetic energy on Cl and 34% on Cr. Cr moves furthest.", "The spectrum has no gap wider than 6 cm⁻¹.", "The forces are those of its calculated antiferromagnetic order at 0 K.", "The remaining notes are on the crystal's structure and ground state.", "The crystal lies 7 meV per atom above another structure of this formula, one from the Materials Project in space group C2/c."]}, "run_times": {"this_property": ["r²SCAN+U single point, 64 runs (spin-polarised): from 12 s (14 atoms, 96 k-points) to 37 s (28 atoms, 48 k-points) on 16 vCPUs, summing to 23 min.", "PBEsol+U single point, 4 runs (14 atoms, spin-polarised): from 6 s (3×3×3 k-mesh, light settings) to 17 s (36 k-points) on 4 vCPUs, summing to 39 s.", "PBEsol+U single point (14 atoms, 144 k-points, spin-polarised): 8 s on 16 vCPUs (AMD EPYC).", "PBEsol+U search for the lowest filling of the orbitals, 2 runs (14 atoms, 2×2×2 k-mesh, spin-polarised, light settings): 3 to 4 s each on 4 vCPUs (AMD EPYC).", "PBEsol+U relaxation (14 atoms, 36 k-points, spin-polarised, 7 steps): 11 s on 16 vCPUs (AMD EPYC).", "PBEsol+U single point with band energies, 3 runs (14 atoms, 144 k-points, spin-polarised): from 6 s (bands at 29 k-points) to 10 s (bands at 76 k-points) on 16 vCPUs, summing to 24 s.", "PBEsol+U DFPT permittivity and Born charges with their ground state (14 atoms, 60 k-points, further k-points of its own for the field's response, spin-polarised): 32 s on 16 vCPUs (AMD EPYC).", "phonopy, phonon spectrum and thermal properties from given force constants (7 atoms): 2 s on 4 vCPUs (AMD EPYC).", "phonopy, phonon density of states from given force constants (7 atoms): 2 s on 4 vCPUs (AMD EPYC).", "phonopy, phonon dispersion from given force constants (7 atoms): 1 s on 4 vCPUs (AMD EPYC).", "Together these used 6.4 vCPU-hours."]}}